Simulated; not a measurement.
{"formula": "NaNiAlF6", "space_group": "P4_2nm", "property": "effective masses", "method": {"name": "r²SCAN+U without spin–orbit coupling or phonons, as the bare bands' conductivity masses, averaged over each edge's carriers at 300 K", "program": "The DFT code and BoltzTraP2 26.3.1"}, "notes": ["A carrier's mass is the harmonic mean over directions.", "The distance to the next band is the least at one k-point, among the states within 0.1 eV of the edge.", "The masses are averaged over magnetic domains.", "The moments are held in their order, which a real crystal may have lost at 300 K. Another order, even of nearly the same energy, can halve or double a heavy mass.", "Values are capped at 50 mₑ. A heavier mass is only rough, and the interpolation's noise can make it far too light.", "These masses can depend strongly on the U, and with the same U two codes differed by a quarter in one of our tests. Real carriers in such a crystal may hop as small polarons, which are left out.", "The remaining notes are on the crystal's structure and ground state.", "In our tests on five chlorides and bromides, the gap in r²SCAN with a U was up to 1.5 eV too narrow. We have tested no fluoride, whose gap may be several eV too narrow.", "r²SCAN+U can choose the wrong magnetic order, or give one to a crystal that really has none."], "caution": "Some of these results are doubtful; see the notes after them.", "structure": {"cell": {"a": 4.691, "c": 9.097}, "sites": [["Na", "2a", 0, 0, 0], ["Ni", "2a", 0, 0, 0.3283], ["Al", "2a", 0, 0, 0.6657], ["F", "4c", 0.1763, 0.1763, 0.512], ["F", "4c", 0.1972, 0.1972, 0.8046], ["F", "4c", 0.2259, 0.2259, 0.1769]], "relaxed_in": "r²SCAN+U (U = 2.4 eV on Ni)", "starting_structure": "a calculated one from the Alexandria database"}, "values": {"electron_mass_mₑ": "over 50", "electron_masses_by_direction_mₑ": {"in the ab plane": "over 50", "along c": "over 50"}, "electron_density_of_states_mass_mₑ": "over 50", "distance_to_the_next_conduction_band_of_its_spin_eV": 0.0, "hole_mass_mₑ": "over 50", "hole_masses_by_direction_mₑ": {"in the ab plane": "over 50", "along c": "over 50"}, "hole_density_of_states_mass_mₑ": 23, "effective_density_of_valence_states_at_300_K_per_cm3": 2.7e+21, "distance_to_the_next_valence_band_of_its_spin_eV": 0.0}, "ground_state": {"method": "r²SCAN+U", "program": "dft", "energy_above_hull_meV_per_atom": 27, "magnetic_order": "antiferromagnetic", "kind_of_order_is_decided_in_this_method": false}, "notes_on_the_results": {"notes": ["Electrons: 480 mₑ in the ab plane and 400 along c, with a harmonic mean of 450. Their density-of-states mass, with all bands and valleys, is 50 mₑ. Two bands of one spin meet at the edge, to within 5 meV.", "Holes: 54 mₑ in the ab plane and 57 along c, with a harmonic mean of 55. Their density-of-states mass, with all bands and valleys, is 22.6 mₑ. At the edge's own wavevector, the next band of its spin lies 0.03 eV lower. Among the states within 0.1 eV of the edge, that vertical distance falls to zero.", "The magnetic cell is twice as large as the crystal's primitive cell. That folds the bands, so the next band can be the same one, brought from another wavevector.", "The remaining notes are on the crystal's structure and ground state.", "The magnetic order is undecided, since the lowest states are too close to rank with confidence.", "The gap depends on the order: in r²SCAN+U and on the same k-points, another state, with a net moment of 2.0 μB per formula unit, has a gap that is 0.12 eV narrower."], "on_the_method": {"known_error": "We have no test on magnets or on bands as narrow as its electrons' and holes', whose masses depend strongly on the functional and the U, and whose real carriers often hop as small polarons."}}, "run_times": {"this_property": ["r²SCAN+U single point with band energies, 7 runs (36 atoms, 96 k-points, spin-polarised): from 26 s (bands at 2 k-points) to 5.5 min (bands at 160 k-points) on 16 vCPUs, summing to 13 min.", "BoltzTraP2, band interpolation and Boltzmann transport (36 atoms, 24 bands, 53 irreducible k-points): 6 s on 4 vCPUs (Intel Xeon).", "Together these used 3.4 vCPU-hours."]}}